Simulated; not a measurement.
{"formula": "Mg3Ga9Al2", "space_group": "Immm", "property": "relaxed structure and formation energy", "method": {"name": "r²SCAN", "program": "dft", "known_error": "On alloys and other crystals with few anions or none in our tests, it missed measured formation enthalpies by 0.05 eV per atom and volumes by 1.5% on average. Its competing phases and elements may have used any of our builds. Put on one zero, their energies agreed within 0.13 meV per atom in nine of ten, but about one magnetic run in fifty ended in another state."}, "notes": ["The hull is built from a list of measured and predicted phases of these elements, in the same method. Most of those were relaxed by a learned potential and then loosely by DFT, which in a few left the potential's cell as it was.", "The states at the Fermi level are averaged over about 0.1 eV.", "A label such as Mg1 counts that element's sites, in the structure's order.", "The formation energy is relative to hcp Mg, α-Ga and fcc Al.", "Our list of phases has no other structure of this formula, so none was compared."], "values": {"formation_energy_eV_per_atom": -0.027, "energy_above_hull_meV_per_atom": 76, "cohesive_energy_eV_per_atom": 2.73, "band_gap_eV": 0.0, "states_at_fermi_level_per_eV_per_atom": 0.3, "unenhanced_sommerfeld_coefficient_mJ_per_K2_per_mol_of_atoms": 0.72, "density_g_per_cm3": 4.92, "volume_Å3_per_atom": 18.18, "magnetic_order": "none", "dimensions_of_bonding": 3, "is_polar": false, "nearest_neighbours_Å": {"Ga–Ga": 2.57, "Ga–Al": 2.7, "Mg–Ga": 2.96}, "neighbours": {"Mg1": "8 Ga at 2.96 Å and 2 Mg at 3.61 Å [4 more Ga at 3.57 Å]", "Mg2": "10 Ga (4 at 3.01, 4 at 3.05 and 2 at 3.10 Å), 2 Al at 3.10 Å and 1 Mg at 3.61 Å [2 more Ga at 3.58 Å]", "Ga1": "4 Al at 2.83 Å, 4 Ga at 2.86 Å and 4 Mg at 3.10 Å [cuboctahedron]", "Ga2": "6 Ga (4 at 2.60 to 2.86 and 2 at 3.23 Å), 2 Al at 2.70 Å and 2 Mg at 3.05 Å", "Ga3": "4 Ga (1 at 2.57, 1 at 2.60 and 2 at 2.69 Å), 1 Al at 2.70 Å and 4 Mg (2 at 2.96 and 2 at 3.01 Å)", "Al": "8 Ga (6 at 2.70 and 2 at 2.83 Å) and 2 Mg at 3.10 Å"}, "shortest_distances_of_other_pairs_Å": {"Al–Al": 3.99}, "lowest_mixture_of_other_formulas": [{"formula": "Mg2Ga5", "space_group": "I4/mmm", "share_of_atoms": 0.75, "formation_energy_eV_per_atom": -0.137, "structure_is_from": "the Materials Project"}, {"formula": "Al", "share_of_atoms": 0.143}, {"formula": "Ga", "share_of_atoms": 0.107}], "energy_above_that_mixture_meV_per_atom": 76}, "structure": {"cell": {"a": 4.002, "b": 10.645, "c": 11.953}, "sites": [["Mg", "2a", 0, 0, 0], ["Mg", "4i", 0, 0, 0.3019], ["Ga", "2d", 0.5, 0, 0.5], ["Ga", "8l", 0, 0.2903, 0.1502], ["Ga", "8l", 0, 0.3792, 0.3524], ["Al", "4h", 0, 0.1875, 0.5]], "relaxed_in": "r²SCAN", "before_relaxation": {"source": "a calculated one from the Alexandria database", "space_group": "Immm", "cell": {"a": 4.189, "b": 10.28, "c": 12.339}, "sites": [["Mg", "2a", 0, 0, 0], ["Mg", "4i", 0, 0, 0.2895], ["Ga", "2d", 0.5, 0, 0.5], ["Ga", "8l", 0, 0.2923, 0.1516], ["Ga", "8l", 0, 0.3744, 0.358], ["Al", "4h", 0, 0.1726, 0.5]]}}, "notes_on_the_results": {"notes": ["DFT reaches this structure both by itself and after a learned potential has taken the relaxation's first steps. No distortion of lower symmetry was looked for, except any that an order of spins or orbitals brings, so the crystal may be unstable against one.", "No moments survive from a start with parallel spins."]}, "run_times": {"relaxation_and_ground_state": ["The learned potential PET-MAD, first guess at the structure, which DFT may not use (14 atoms): 16 s on 4 vCPUs (AMD EPYC).", "r²SCAN single point, 3 runs (14 atoms): from 13 s to 14 s (both of those: 40 k-points, spin-polarised) on 4 vCPUs (AMD EPYC), summing to 40 s.", "r²SCAN single point, 2 runs (14 atoms): 7 s (375 k-points) and 8 s (135 k-points, spin-polarised, light settings) on 16 vCPUs (AMD EPYC).", "r²SCAN relaxation, 4 runs (14 atoms): from 9 s (81 k-points, 5 steps) to 17 s (375 k-points, 6 steps) on 16 vCPUs (AMD EPYC), summing to 60 s.", "r²SCAN single point with band energies (14 atoms, 192 k-points, bands at 135 k-points): 13 s on 16 vCPUs (AMD EPYC).", "Together these used 27 vCPU-minutes."]}}